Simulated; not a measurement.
{"formula": "SrRh2Ga3", "space_group": "P6/mmm", "property": "optical response and colour of a metal", "method": {"name": "r²SCAN", "program": "dft", "known_error": "In our tests on 21 metals, its reflectance near 633 nm missed the measured one by 4 percentage points in the median, but by 19 to 28 in copper, TiN and AuAl₂, and in an earlier test by 38 in VN."}, "notes": ["The spectrum is that of independent particles, without local fields or spin–orbit coupling. The free electrons' damping isn't calculated, but taken as 0.1 eV. The transitions between bands are smeared by 0.1 eV, and their lifetimes, which would smooth peaks and dips, are left out.", "A reflectance is a flat surface's at normal incidence, and the colour is that of its mirror reflection in daylight. They and ε are means over polarisations. The film is free-standing and has that mean ε, and the sunlight is AM1.5G. The sphere is far smaller than the wavelength, and a value for a range is a mean over photon energy. The dip is the lowest clear local minimum from 390 to 750 nm, and its place is only rough.", "The lowest plasmon is taken as the first energy at which ε₁ rises through zero with an ε₂ under 2, or under 5 if that zero is sharp. The strongest peak of energy loss can lie far higher. Over 8 eV ε₁ often grazes zero, so the plasmon can be many eV wide, and another zero could have counted. Its energy hasn't been tested against measurement."], "caution": "The crystal's structure or ground state is in some doubt; see the notes after the results.", "values": {"unscreened_plasma_energy_of_free_electrons_eV": 4.55, "least_unscreened_plasma_energy_over_polarisations_eV": 3.6, "polarisation_of_plasmon_and_onset": "along c", "lowest_plasmon_eV": 14.36, "interband_onset_eV": null, "reflectance_percent": {"450 nm": 44, "550 nm": 43, "633 nm": 39, "650 nm": 42}, "permittivity_at_633_nm": {"ε1": 0.4, "ε2": 8.7}, "dip_in_reflectance": {"wavelength_nm": 620, "reflectance_percent": 38}, "interband_ε2": {"0.5 eV": 60, "0.75 eV": 37, "1 eV": 29, "1.25 eV": 16, "1.5 eV": 11, "2 eV": 9.1, "3 eV": 7.7, "5 eV": 7.0}, "colour_CIELAB": {"L*": 71, "a*": -2, "b*": -2, "C*": 3}, "sunlight_absorbed_by_an_opaque_piece_percent": 44, "daylight_through_a_10_nm_film_percent": 35, "width_of_hyperbolic_range_eV": 0.0, "absorption_of_a_small_sphere_in_water_um2_per_um3": {"400 to 700 nm": 20, "700 to 1350 nm": 9.1}, "mean_interband_ε2_from_800_to_2500_nm": 28}, "structure": {"cell": {"a": 5.633, "c": 3.972}, "sites": [["Sr", "1a", 0, 0, 0], ["Rh", "2c", "1/3", "2/3", 0], ["Ga", "3g", 0.5, 0, 0.5]], "relaxed_in": "r²SCAN", "starting_structure": "a calculated one from the Alexandria database"}, "ground_state": {"method": "r²SCAN", "program": "dft", "energy_above_hull_meV_per_atom": 108, "magnetic_order": "none"}, "notes_on_the_results": {"notes": ["The free electrons' plasma energy is 4.55 eV (3.6 across c and 6.0 along c). The plasmon is given for light polarised along c, where the crystal conducts best. That polarisation's ε₁ first rises through zero at 1.98 eV, but with an ε₂ of 12 that is too damped to count as a plasmon. The lowest zero that is sharp, or has little loss, is the plasmon at 14.36 eV.", "Up to 8 eV, the mean ε₂ of the transitions between bands has local peaks of 13 at 2.3 eV, 8.6 at 4.0 eV and 8.7 at 5.9 eV. For light polarised along c, the ε₂ of the transitions between bands is already over 1 at 0.3 eV, the lowest energy that is looked at, so no onset is given. A clear window, in which it stays under 1 just above the plasmon, is looked for only where the plasmon lies under 5 eV.", "At 633 nm, by axis, ε is 1.1 + 7.7i across c and −1.1 + 11i along c. Depending on the polarisation, it reflects 35% across c and 46% along c, a contrast of 10 points by the unrounded values.", "Between 0.5 and 5 eV, a small sphere of it in water absorbs with its most prominent peak at 4.28 eV, where its cross-section for each volume is 57 μm² per μm³ and ε is −2.3 + 4.5i for the polarisation that absorbs most. The sphere's plasmon needs ε₁ near −3.5 and a small ε₂.", "From 2.17 eV to 4.70 eV, ε₁ is negative for one polarisation and positive for another, and that is the widest of several such stretches. But to count as hyperbolic it has to be larger in size than ε₂ in both, and no such range is 0.05 eV wide. Within that stretch it comes nearest at 3.72 eV, where ε is 5.8 + 7.3i across c and −4.4 + 6.9i along c.", "The remaining notes are on the crystal's structure and ground state.", "The crystal lies 108 meV per atom above another structure of this formula, one from OQMD in space group Cmcm."]}, "run_times": {"this_property": ["r²SCAN single point with independent-particle optics (6 atoms, 704 k-points, 90 bands, k·p interpolation between the k-points): 42 s on 4 vCPUs (AMD EPYC)."]}}